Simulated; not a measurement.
{"material": "amorphous Al₆₄La₁₈Y₁₈ oxide", "family": "amorphous high-κ oxides", "design": {"base": "Al", "second": "Y", "second_percent": 18, "third": "La", "third_percent": 18, "fourth": null, "fourth_percent": 0, "nitrogen": 0}, "nominal_atomic_percent": {"Al": 25.6, "La": 7.2, "O": 60.0, "Y": 7.2}, "method": "One cell of this glass, which learned potentials quenched from the melt and DFT then relaxed. One cell's values scatter about the glass's. Springs kept the hot anions from pairing. So fast a quench leaves more disorder than a real glass has, and the composition may really crystallise or unmix. VASP then calculated the cells in r²SCAN+rVV10 at one k-point, without spin. A cell counts as relaxed if no force is over 0.15 eV/Å. A learned potential proposes how the ions follow a strain or a field, and directions in which it slides are pinned. That can leave one cell's modulus a fifth too high. The moduli are Voigt's averages, an upper bound. Neighbours are counted within 1.32 times the cation's usual distance to its three nearest anions, and their means are over the cations. The mean bond length averages each kind of bond's median. The formation energy is from the elements' crystals and molecules, whose runs had their own cutoff and k-meshes, with no correction. The electrons' responses are plain r²SCAN's. The spectrum is of independent electrons on a finer mesh, with the empty bands raised by HSE06's shift. Tauc's line is fitted where α is 30,000 to 200,000 per cm, and no gap is given where it ends well below the cells' lowest transitions. The index is at 633 nm, from ε∞ in a finite field, with that spectrum's dispersion.", "check_against_measurements": {"summary": "Against measurements on dense films and bulk glasses of oxides and oxynitrides, this method's mean error, and its root-mean-square error in a change, were: density 1% low and 5% (45 cases); Young's modulus 18% low and 21% (29 cases); index 1% high and 3% (34 cases); dielectric constant κ 3% low and 37% (76 cases); Tauc gap 13% low and 23% (31 cases, and 1 with no value). Over amorphous materials of all sorts, they were 1% high and 2% for 50 bond lengths, and 1% high and 13% for 53 coordination numbers. No formation energy or thermal conductivity was compared.", "properties": {"density": {"bar": "met", "least_change_taken_as_resolved": "12%"}, "Young's modulus": {"bar": "missed, with an error in a change of 21% (23% among films), against a bar of 11% and 64% for predicting no change", "least_change_taken_as_resolved": "26%"}, "refractive index": {"bar": "missed, with an error in a change of 4.1% among films, against a bar of 3.5% and 19% for predicting no change", "least_change_taken_as_resolved": "7%"}, "dielectric constant κ": {"bar": "missed, with an error in a change of 37% (45% among films), against a bar of 15% and 90% for predicting no change", "least_change_taken_as_resolved": "57%"}, "Tauc gap": {"bar": "missed, with an error in a change of 23%, against a bar of 9% and 39% for predicting no change", "least_change_taken_as_resolved": "26%"}, "mean bond length": {"bar": "missed, with an error in a change of 2.7% among films, against a bar of 2% and 22% for predicting no change", "least_change_taken_as_resolved": "4%"}, "mean coordination number": {"bar": "missed, with an error in a change of 13% (15% among films), against a bar of 10% and 69% for predicting no change", "least_change_taken_as_resolved": "17%"}}}, "atoms_in_the_cell": {"Al": 25, "La": 8, "O": 60, "Y": 7}, "density_g_per_cm3": 4.308, "youngs_modulus_gpa": 115.913, "mean_coordination": 5.15, "mean_bond_length_angstrom": 2.067, "formation_energy_ev_per_atom": -3.448, "static_dielectric_constant": 13.723, "refractive_index": 1.818, "tauc_gap_ev": 5.936, "bulk_modulus_gpa": 94.124, "shear_modulus_gpa": 44.762, "electronic_dielectric_constant": 3.238, "hse06_gap_between_levels_at_gamma_ev": 5.155, "failures": [], "structure_from_the_learned_potential": {"cubic_cell_side_angstrom": 10.891, "positions_angstrom": {"Al": [[3.302, 4.84, 1.461], [1.285, 5.803, 9.318], [6.69, 6.828, 3.232], [10.164, 5.517, 6.591], [3.611, 0.264, 1.428], [8.525, 9.815, 10.296], [5.048, 5.963, 7.515], [0.161, 4.148, 1.892], [5.316, 9.135, 3.79], [9.909, 7.147, 9.297], [7.182, 0.489, 8.04], [2.848, 0.462, 8.333], [0.449, 3.026, 4.77], [10.346, 0.487, 8.878], [1.009, 8.876, 3.119], [3.682, 8.037, 1.838], [6.235, 1.429, 3.611], [3.922, 7.099, 10.106], [4.544, 9.775, 6.965], [8.933, 0.953, 4.734], [3.463, 2.889, 3.623], [6.821, 1.043, 0.534], [9.293, 2.552, 7.026], [5.268, 10.07, 10.052], [2.868, 7.286, 7.142]], "La": [[10.751, 9.086, 6.133], [5.637, 3.501, 9.876], [7.439, 8.179, 6.668], [9.396, 3.922, 9.929], [0.06, 0.772, 1.683], [2.924, 3.434, 7.123], [6.723, 3.958, 5.772], [1.297, 9.189, 10.169]], "O": [[9.325, 0.473, 3.128], [2.002, 4.272, 9.094], [7.93, 10.591, 0.89], [3.411, 4.595, 3.227], [7.664, 1.956, 7.211], [0.651, 9.136, 1.441], [4.042, 3.559, 0.532], [3.537, 6.447, 0.822], [4.889, 2.26, 4.462], [6.848, 5.16, 3.669], [5.13, 0.227, 0.608], [4.093, 8.658, 0.057], [10.269, 8.312, 3.547], [2.309, 7.671, 2.987], [3.426, 5.704, 6.611], [10.183, 1.916, 5.621], [0.018, 2.886, 3.111], [0.356, 5.604, 2.987], [6.564, 5.022, 0.554], [4.35, 9.442, 5.187], [3.348, 0.334, 6.669], [10.823, 5.781, 8.209], [3.095, 1.539, 2.56], [10.665, 8.499, 8.439], [1.681, 4.425, 1.064], [9.481, 4.805, 1.256], [8.723, 10.588, 8.543], [2.275, 0.402, 0.273], [10.208, 2.178, 8.448], [4.47, 7.962, 7.332], [6.228, 10.245, 7.115], [6.456, 6.16, 6.539], [5.158, 7.631, 2.732], [6.389, 2.041, 1.996], [3.743, 9.784, 2.572], [0.565, 4.576, 5.686], [2.508, 7.084, 8.952], [5.148, 4.088, 7.606], [3.352, 2.018, 8.891], [8.75, 10.215, 5.411], [1.676, 7.643, 5.968], [1.16, 10.246, 4.185], [6.86, 8.185, 4.389], [5.195, 6.228, 9.308], [0.319, 6.624, 10.536], [6.736, 9.051, 9.853], [8.961, 4.235, 6.769], [7.734, 2.585, 10.823], [7.884, 7.351, 2.021], [6.28, 10.587, 3.501], [9.483, 7.07, 6.159], [8.452, 6.112, 9.272], [6.313, 0.792, 9.544], [3.96, 10.077, 8.8], [7.639, 2.133, 4.43], [2.188, 2.565, 4.878], [10.271, 10.71, 10.474], [0.008, 2.703, 0.404], [9.145, 8.179, 10.652], [1.118, 0.076, 8.365]], "Y": [[3.055, 0.191, 4.521], [1.917, 6.017, 4.367], [2.151, 2.688, 10.644], [8.291, 9.48, 3.091], [7.119, 7.0, 10.704], [7.579, 3.888, 2.0], [10.134, 7.0, 1.681]]}}, "structure_relaxed_by_dft": {"cubic_cell_side_angstrom": 10.909, "positions_angstrom": {"Al": [[3.293, 4.85, 1.454], [1.287, 5.82, 9.338], [6.705, 6.842, 3.242], [10.18, 5.527, 6.619], [3.622, 0.268, 1.438], [8.537, 9.829, 10.315], [5.061, 5.973, 7.533], [0.154, 4.132, 1.871], [5.33, 9.156, 3.795], [9.925, 7.173, 9.307], [7.191, 0.494, 8.057], [2.856, 0.459, 8.352], [0.451, 3.032, 4.782], [10.358, 0.482, 8.901], [1.017, 8.89, 3.116], [3.701, 8.052, 1.838], [6.25, 1.437, 3.62], [3.928, 7.118, 10.121], [4.549, 9.787, 6.976], [8.958, 0.947, 4.752], [3.467, 2.893, 3.637], [6.832, 1.04, 0.539], [9.309, 2.552, 7.047], [5.276, 10.09, 10.071], [2.871, 7.294, 7.153]], "La": [[10.775, 9.088, 6.115], [5.633, 3.481, 9.884], [7.439, 8.196, 6.698], [9.382, 3.94, 9.945], [0.059, 0.766, 1.686], [2.935, 3.441, 7.129], [6.758, 3.978, 5.774], [1.291, 9.208, 10.186]], "O": [[9.357, 0.456, 3.152], [1.995, 4.284, 9.093], [7.944, 10.605, 0.895], [3.389, 4.595, 3.222], [7.677, 1.967, 7.236], [0.643, 9.172, 1.444], [4.029, 3.562, 0.525], [3.559, 6.456, 0.82], [4.907, 2.281, 4.471], [6.863, 5.165, 3.664], [5.14, 0.228, 0.614], [4.098, 8.677, 0.063], [10.303, 8.309, 3.56], [2.314, 7.681, 2.967], [3.44, 5.708, 6.652], [10.201, 1.926, 5.637], [0.025, 2.886, 3.119], [0.348, 5.59, 2.978], [6.598, 5.014, 0.516], [4.368, 9.454, 5.198], [3.336, 0.31, 6.682], [10.836, 5.803, 8.234], [3.108, 1.534, 2.581], [10.667, 8.535, 8.443], [1.671, 4.448, 1.038], [9.491, 4.816, 1.251], [8.725, 10.619, 8.579], [2.28, 0.414, 0.285], [10.222, 2.176, 8.471], [4.475, 7.975, 7.344], [6.235, 10.266, 7.136], [6.467, 6.174, 6.549], [5.181, 7.653, 2.73], [6.409, 2.043, 2.0], [3.764, 9.799, 2.58], [0.553, 4.585, 5.697], [2.512, 7.103, 8.969], [5.178, 4.095, 7.612], [3.363, 2.025, 8.897], [8.777, 10.23, 5.441], [1.684, 7.638, 5.965], [1.174, 10.262, 4.182], [6.876, 8.202, 4.398], [5.199, 6.243, 9.32], [0.324, 6.659, 10.548], [6.748, 9.067, 9.868], [8.981, 4.24, 6.803], [7.744, 2.576, 10.833], [7.9, 7.364, 2.026], [6.299, 10.609, 3.508], [9.499, 7.08, 6.178], [8.46, 6.143, 9.274], [6.316, 0.792, 9.561], [3.967, 10.093, 8.819], [7.662, 2.122, 4.441], [2.191, 2.572, 4.898], [10.285, 10.721, 10.497], [10.907, 2.728, 0.421], [9.159, 8.193, 10.666], [1.122, 0.082, 8.402]], "Y": [[3.07, 0.188, 4.533], [1.9, 6.025, 4.347], [2.141, 2.698, 10.64], [8.308, 9.491, 3.092], [7.127, 7.018, 10.726], [7.591, 3.894, 1.994], [10.151, 7.006, 1.683]]}}, "run_times": ["melt and quench on the learned potential PET-MAD-S 1.6 (with VASP's single points, to correct its pressure), 6 runs (100 atoms): 4,751 to 6,690 s each on 4 vCPUs (AMD EPYC).", "r²SCAN+rVV10 relaxation in VASP, 6 runs (100 atoms): 245 to 651 s each on 16 vCPUs (AMD EPYC, Intel Xeon).", "r²SCAN response to a field in VASP, 4 runs (100 atoms): 2,147 to 2,490 s each on 16 vCPUs (AMD EPYC).", "r²SCAN+rVV10 force constants in VASP, 4 runs (100 atoms): 572 to 833 s each on 16 vCPUs (AMD EPYC, Intel Xeon).", "r²SCAN+rVV10 elastic constants in VASP, 6 runs (100 atoms): 856 to 2,325 s each on 16 vCPUs (AMD EPYC, Intel Xeon).", "HSE06 levels in VASP, 4 runs (100 atoms): 135 to 261 s each on 16 vCPUs (AMD EPYC, Intel Xeon).", "r²SCAN optical spectrum in VASP, 4 runs (100 atoms): 649 to 1,295 s each on 16 vCPUs (AMD EPYC, Intel Xeon)."]}